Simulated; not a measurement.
{"formula": "SrZnTeO5", "space_group": "C2/c", "property": "surface energy and band edges", "of": {"face": "(1 1 0)", "termination": "SrO, with Zn at 0.17 Å beneath it as cut"}, "method": {"name": "r²SCAN on a slab, with HSE06 for the band edges that are marked so", "program": "dft", "known_error": "In our tests on ten faces, ionisation energies were on average 0.4 eV off in HSE06 and 0.8 in r²SCAN, and up to 1.1 and 1.7 too low (MgO), and seven faces' affinities 0.3 and 0.4 eV off on average, and up to 0.9 and 1.2; the surface energy is untested."}, "notes": ["The band edges are the crystal's own, and leave out the face's states in the gap.", "The slab is bare and stoichiometric. A learned potential (PET-OMat) chose its cut and starting positions, from which r²SCAN relaxed it, with its middle held. A reconstruction may have been missed.", "The values leave out spin–orbit coupling.", "The remaining notes are on the crystal's structure and ground state.", "The gap of an oxide of Zn, Cd, In or tetravalent Sn in r²SCAN is often half the real one."], "caution": "Some of these results are doubtful; see the notes after them.", "structure": {"cell": {"a": 6.773, "b": 9.397, "c": 7.418, "beta": 113.18}, "sites": [["Sr", "4e", 0, 0.334, 0.25], ["Zn", "4e", 0, 0.6911, 0.25], ["Te", "4a", 0, 0, 0], ["O", "4e", 0, 0.0655, 0.25], ["O", "8f", 0.094, 0.1902, 0.586], ["O", "8f", 0.206, 0.4464, 0.9222]], "relaxed_in": "r²SCAN", "starting_structure": "a calculated one from the Alexandria database", "slab": {"atoms": 48, "thickness_A": 15.6, "surface_cell": {"a": 5.79, "b": 7.42, "gamma": 103.3}}}, "values": {"surface_energy_J_per_m2": 0.85, "ionisation_energy_eV": 5.91, "electron_affinity_eV": 3.42, "ionisation_energy_hse06_eV": 6.76, "electron_affinity_hse06_eV": 3.11, "gap_at_face_eV": 2.29, "filled_surface_states_above_valence_top_eV": 0.21, "tensile_surface_stress_averaged_over_directions_N_per_m": 0.7, "outer_atoms_move_out_from_slab_middle_A": {"Sr": -0.11, "O": -0.04}}, "ground_state": {"method": "r²SCAN", "program": "dft", "energy_above_hull_meV_per_atom": 5, "magnetic_order": "none"}, "notes_on_the_results": {"notes": ["The surface stress isn't converged with thickness: a thinner slab gives 0.2 N/m.", "The cut breaks 9.6 Sr–O (2.54 Å) and 4.8 Zn–O (1.96 Å) bonds per nm², besides 4.8 Sr–O (3.41 Å) contacts, for the two new faces together."]}, "run_times": {"this_property": ["The learned potential PET-OMat, first guess at the structure, which DFT may not use (16 atoms): 6 s on 4 vCPUs (AMD EPYC).", "The learned potential PET-OMat, screening and relaxations of candidate slabs, 4 runs (at most 128 atoms): from 82 s (1 face) to 13 min (13 faces) on 16 vCPUs, summing to 21 min.", "r²SCAN relaxation in a fixed cell, 5 runs (cell with vacuum): from 23 s (32 atoms, 9 k-points, 4 steps) to 3.2 min (96 atoms, 6 k-points, 10 steps) on 16 vCPUs (Intel Xeon), summing to 6.1 min.", "r²SCAN single point, 8 runs: from 14 s (32 atoms, 32 k-points) to 84 s (96 atoms, 8 k-points, cell with vacuum) on 16 vCPUs (Intel Xeon), summing to 5.5 min.", "r²SCAN single point, 3 runs: from 23 s (16 atoms, 54 k-points) to 40 s (32 atoms, 6 k-points, cell with vacuum) on 4 vCPUs (Intel Xeon), summing to 93 s.", "r²SCAN single point with band energies, 2 runs (cell with vacuum): 45 s (48 atoms, 12 k-points, bands at 29 k-points) and 2.6 min (96 atoms, 8 k-points, bands at 22 k-points) on 16 vCPUs (Intel Xeon).", "r²SCAN single point with band energies, 2 runs (16 atoms, 45 k-points, bands at 1 k-point): 14 to 15 s each on 4 vCPUs (Intel Xeon).", "HSE06 single point with band energies (16 atoms, 45 k-points, bands at 3 k-points): 24 s on 16 vCPUs (Intel Xeon).", "HSE06 single point, 2 runs (6 k-points, cell with vacuum): 77 s (32 atoms) and 5.7 min (64 atoms) on 16 vCPUs (Intel Xeon).", "Together these used 12 vCPU-hours.", "These runs were for 3 cuts of its faces together."]}}